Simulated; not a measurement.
{"formula": "V6FePt", "space_group": "Pm-3", "property": "magnetocrystalline anisotropy and orbital moments", "method": {"name": "r²SCAN with spin–orbit coupling, by second variation with a local stand-in for r²SCAN's exchange–correlation kernel in the spins' response", "program": "dft", "known_error": "We haven't tested its orbital moments against measurements."}, "notes": ["In the calculated order, spins are opposed in all of the Fe–Fe pairs at 4.72 Å and in none at 6.68 Å. The real crystal's pattern can be another.", "Orbital moments are means over a site's atoms, within atomic spheres, in second variation, and positive where parallel to the atom's spin.", "The finest k-mesh has 216 points, with 121 empty bands and a smearing of 0.1 eV.", "The remaining notes are on the crystal's structure and ground state.", "r²SCAN puts the magnetic metals Cr, Fe and Co too low in energy beside many of their compounds, so one that has been made can seem unstable, most of all where that element is among its competing phases.", "r²SCAN can give a metal moments that are too large, or that the real one lacks, and can choose the wrong order."], "structure": {"cell": {"a": 4.722}, "sites": [["V", "6f", 0.2445, 0, 0.5], ["Fe", "1a", 0, 0, 0], ["Pt", "1b", 0.5, 0.5, 0.5]], "relaxed_in": "r²SCAN", "starting_structure": "a guess, made by putting other elements into another crystal's structure, and relaxing or resizing it with learned potentials"}, "values": {"anisotropy_constant_MJ_per_m3": null, "orbital_moments_μB": {"spins along a": {"Fe": 0.035}}}, "ground_state": {"method": "r²SCAN", "program": "dft", "energy_above_hull_meV_per_atom": 15, "magnetic_order": "antiferromagnetic"}, "notes_on_the_results": {"notes": ["Spin–orbit coupling is added to the collinear state by second variation. In r²SCAN the spin moments within atomic spheres are Fe ±2.04 μB.", "The crystal and its order are cubic, so to second order in the coupling no direction is favoured. The fourth-order constant that is left isn't calculated. In a metal it is usually some hundredths of a MJ/m³, but can be much more where an atom has a large orbital moment."]}, "run_times": {"this_property": ["r²SCAN single point with force-theorem magnetic anisotropy (16 atoms, 6×6×6 k-mesh, spin-polarised): 30 s on 16 vCPUs (AMD EPYC)."]}}